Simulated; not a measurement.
{"formula": "SrMgPd", "space_group": "Pnma", "property": "orbital make-up of the electronic states", "method": {"name": "r²SCAN, with Löwdin's projections of the states", "program": "our DFT code", "known_error": "In our tests on 61 crystals, our DFT code and VASP agreed within 0.05 eV on a centre and 1 point on a share nine times in ten, but another choice of orbitals often changes a share by 10 to 60% of itself, and typically moves a centre by 0.1 eV, or by 0.3 for an early metal's d and 0.7 for a metal's p."}, "notes": ["Our DFT code projects the states on free atoms' orbitals, made orthogonal by Löwdin's method, and our own script averages over energy, so counts and shares are approximate.", "A shell's centre is the mean energy of the middle 80% of its filled states, over all its element's atoms, and its marks are the means around their 10% and 90% points. Its count includes its share of the bonds, so a formally empty shell has one too.", "Energies are from the Fermi level, and states are counted down to −12 eV. A shell may have gaps between its marks, so its centre is a mean and needn't be a level. Weight in a distant band can pull a mark far out, and the centre too.", "Densities of states are of both spins, and are converged to about 5%, except beside narrow peaks and in dips. Those at the Fermi level are averaged over about 0.1 eV, so beside a steep edge they take in its tail.", "The empty d shell of Sr is projected on for the shares, and not for the counts.", "The d shell of Sr is wide enough to take in part of the neighbours' states, so its weight at the Fermi level can be too high."], "caution": "Some of these results are doubtful; see the notes after them.", "values": {"filled_shells": {"Pd 4d": {"electrons_per_atom": 9.7, "centre_eV": -2.93, "lower_mark_eV": -3.4, "upper_mark_eV": -2.5}}, "states_at_the_fermi_level_per_eV_per_atom": 0.4, "mean_states_per_eV_per_atom_in_ranges_from_the_fermi_level": {"−1.5 to 0 eV": 0.37, "−0.3 to 0 eV": 0.36, "0 to 0.3 eV": 0.43, "0 to 1.5 eV": 0.58}, "shares_at_the_fermi_level_percent": {"Sr 4d": 39, "Pd 4d": 8, "the rest": 53}, "states_at_the_fermi_level_per_eV_per_atom_of_its_element": {"Sr 4d": 0.46, "Pd 4d": 0.091}}, "structure": {"cell": {"a": 7.646, "b": 4.453, "c": 8.794}, "sites": [["Sr", "4c", 0.0292, 0.25, 0.1782], ["Mg", "4c", 0.135, 0.25, 0.5593], ["Pd", "4c", 0.2797, 0.25, 0.8814]], "relaxed_in": "r²SCAN", "starting_structure": "a calculated one from the Materials Cloud three-dimensional crystals database, as copied in the data set Massive Atomic Diversity"}, "ground_state": {"method": "r²SCAN", "program": "our DFT code", "energy_above_hull_meV_per_atom": 0, "magnetic_order": "none"}, "notes_on_the_results": {"notes": ["Within 1.5 eV of the Fermi level the density of states, per eV and atom and averaged over about 0.1 eV, is highest (0.94) at +1.45 eV. Within 1.5 eV of the Fermi level it is lowest (0.32) at −0.40 eV.", "The rest of the states lies in shells that aren't named, such as most elements' outer s, or in no orbital, as between the atoms. At the Fermi level it is so large that the named shells are a poor description. Most metals' empty p shells aren't projected on, so their neighbours' counts and shares take in part of that weight."]}, "run_times": {"this_property": ["Our DFT code, r²SCAN single point with density of states, 2 runs (12 atoms, 160 k-points, 1,080-point k-mesh for the density of states): 31 to 36 s each on 16 vCPUs (AMD EPYC).", "Of these, the runs added for the analysis of the shells (methods run: r²SCAN) used 8.3 vCPU-minutes.", "Of these, the runs added for the analysis of the Fermi level (methods run: r²SCAN) used 9.6 vCPU-minutes.", "A calculation may also rest on runs that weren't added for it."]}}